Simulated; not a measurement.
{"formula": "C8H6ClNO2", "space_group": "P2_12_12_1", "property": "refractive index and optical absorption", "method": {"name": "r²SCAN+rVV10 by independent particles, moved to HSE06's gap, without excitons, local fields, phonons or spin–orbit coupling", "program": "dft", "known_error": "In our tests on three crystals of molecules or rare-gas atoms the refractive index was 6 to 9% too high, partly because their relaxed cells are denser than the measured ones."}, "notes": ["Local fields, which are strong in a molecule or a molecular ion, would lower the index most along its bonds, and can halve the birefringence, though they hardly changed a carbonate's.", "The onsets rest on HSE06's gap, which is too narrow in such crystals, and leave out excitons, which lower a real edge and so take back much of that error, or reverse it. In our two tests, that gap lay 0.3 and 0.4 eV above the measured edge of absorption.", "Coordinates of k are in the reciprocal axes of the conventional cell.", "The remaining notes are on the crystal's structure and ground state.", "In a crystal of molecules, the gap in r²SCAN+rVV10 was typically 35 to 45% narrower than by G₀W₀ in our tests."], "values": {"refractive_index_at_long_wavelengths": 1.82, "electronic_permittivity": 3.31, "refractive_index_at_589_nm": 1.87, "refractive_index_at_589_nm_by_polarisation": {"along a": 1.81, "along b": 1.98, "along c": 1.83}, "birefringence_at_long_wavelengths": 0.159, "birefringence_at_589_nm": 0.169, "abbe_number": 20, "onset_of_direct_absorption_at_1_per_μm_eV": 4.25, "onset_above_band_gap_eV": 0.01, "onset_of_direct_absorption_at_10_per_μm_eV": 4.25, "direct_absorption_at_589_nm_per_μm": 0, "efficiency_of_an_ideal_solar_cell_0.5_μm_thick_by_direct_absorption_percent": 0.0}, "structure": {"cell": {"a": 4.426, "b": 7.693, "c": 20.942}, "sites": [["C", "4a", 0.0365, 0.1943, 0.1083], ["C", "4a", 0.0738, 0.8892, 0.1349], ["C", "4a", 0.0519, 0.5523, 0.3545], ["C", "4a", 0.1352, 0.2647, 0.7896], ["C", "4a", 0.1273, 0.9901, 0.5486], ["C", "4a", 0.2039, 0.8863, 0.3207], ["C", "4a", 0.2489, 0.173, 0.0603], ["C", "4a", 0.2157, 0.1294, 0.5863], ["H", "4a", -0.0019, 0.2789, 0.3368], ["H", "4a", -0.0352, 0.0095, 0.5107], ["H", "4a", 0.0119, 0.9219, 0.2901], ["H", "4a", 0.1312, 0.5315, 0.7869], ["H", "4a", 0.1436, 0.0031, 0.8237], ["H", "4a", 0.1838, 0.7156, 0.532], ["O", "4a", 0.0581, 0.7418, 0.7522], ["O", "4a", 0.1012, 0.8514, 0.384], ["N", "4a", 0.2241, 0.4233, 0.8083], ["Cl", "4a", 0.0574, 0.3321, 0.5721]], "relaxed_in": "r²SCAN+rVV10", "starting_structure": "a measured one from the Crystallography Open Database"}, "ground_state": {"method": "r²SCAN+rVV10", "program": "dft", "energy_above_hull_meV_per_atom": 279, "magnetic_order": "none"}, "notes_on_the_results": {"notes": ["Every transition is moved up by 0.83 eV, which makes the least direct gap 4.25 eV, as in HSE06. That is also its band gap, to within 0.02 eV.", "The transition across r²SCAN+rVV10's least direct gap, at a point near k = (0.48, 0.37, 0.17), is weak: its Kane energy 2|p|²/m is 0.98 eV, as a mean over polarisations (1.9 along a, 0.03 along b and 0.97 along c). Several states lie at each end, and the Kane energy is summed over those at one end. The first transition at that point whose mean Kane energy is 1 eV or more lies 0.70 eV higher. But absorption is strong just above that gap, so the transition across the least direct gap doesn't describe the edge.", "Some polarisation reaches 1 per μm at 4.25 eV, and at 4.62 eV all of them do, a spread of 0.37 eV. By axis, it is first reached at 4.25 eV along a, 4.62 eV along b and 4.25 eV along c.", "Up to 11 eV, the mean ε₂, smoothed by 0.1 eV, has 7 peaks, of which the lowest in energy and the most prominent are 2.1 at 4.4 eV, 6.3 at 5.1 eV, 4.7 at 5.7 eV and 1.4 at 7.3 eV."]}, "run_times": {"this_property": ["HSE06 single point with band energies (72 atoms, 15 k-points, bands at 8 k-points): 1.7 min on 32 vCPUs (Intel Xeon).", "r²SCAN+rVV10 single point with independent-particle optics (72 atoms, 24 k-points, 12-point k-mesh for the optics, 297 bands, k·p interpolation between the k-points): 66 s on 16 vCPUs (Intel Xeon).", "r²SCAN+rVV10 single point with independent-particle optics (72 atoms, 24 k-points, 1 k-point for the optics, 101 empty bands): 53 s on 16 vCPUs (Intel Xeon).", "Together these used 86 vCPU-minutes."]}}